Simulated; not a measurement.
{"formula": "CoSiF6", "space_group": "R-3", "property": "orbital make-up of the electronic states", "method": {"name": "r²SCAN+U (U = 2.3 eV on Co), with Löwdin's projections of the states", "program": "our DFT code", "known_error": "In our tests on eleven compounds of Cr to Ni, VASP's U, which acts on other orbitals than our DFT code's, gave the d states 1 to 9 points more of the valence edge, in one made the lowest empty state another band's, and moved the d states' centre up by up to 0.4 eV and the anion's p down by up to 0.6 in the five where those were compared, while another choice of orbitals often changes a share by 10 to 60% of itself."}, "notes": ["Our DFT code projects the states on free atoms' orbitals, made orthogonal by Löwdin's method, and our own script averages over energy, so counts and shares are approximate.", "A shell's centre is the mean energy of the middle 80% of its filled states, over all its element's atoms, and its marks are the means around their 10% and 90% points. Its count includes its share of the bonds, so a formally empty shell has one too.", "What a shell has below the lowest energy that is counted, as in the 2s bands of N, O and F, is left out, so its count can be short.", "Energies are from the valence-band top, and states are counted down to −12 eV. A shell may have gaps between its marks, so its centre is a mean and needn't be a level. Weight in a distant band can pull a mark far out, and the centre too.", "The U lowers the filled states of the shell that it acts on and raises the empty ones, so these figures depend on its size.", "The shares of the highest filled and the lowest empty state are means over any states that are degenerate with them. Those within 0.3 eV can differ, since a flatter band nearby can outweigh that state.", "Most metals' empty p shells aren't projected on, so their neighbours' counts and shares take in part of that weight.", "The remaining notes are on the crystal's structure and ground state.", "In our tests on five chlorides and bromides, the gap in r²SCAN with a U was up to 1.5 eV too narrow. We have tested no fluoride, whose gap may be several eV too narrow.", "r²SCAN+U can choose the wrong magnetic order, or give one to a crystal that really has none."], "caution": "The crystal's structure or ground state is in some doubt; see the notes after the results.", "values": {"filled_shells": {"Co 3d": {"electrons_per_atom": 7.1, "centre_eV": -1.97, "lower_mark_eV": -5.2, "upper_mark_eV": -0.1}, "Si 3p": {"electrons_per_atom": 0.6, "centre_eV": -6.37, "lower_mark_eV": -6.9, "upper_mark_eV": -4.0}, "F 2p": {"electrons_per_atom": 5.7, "centre_eV": -4.1, "lower_mark_eV": -6.9, "upper_mark_eV": -2.2}}, "shares_within_0.3_eV_of_the_valence_band_top_percent": {"Co 3d": 88, "F 2p": 11}, "shares_within_0.3_eV_of_the_conduction_band_bottom_percent": {"Co 3d": 97, "F 2p": 3}, "shares_of_the_highest_filled_state_percent": {"Co 3d": 85, "F 2p": 15}, "shares_of_the_lowest_empty_state_percent": {"Co 3d": 97, "F 2p": 3}}, "structure": {"cell": {"a": 4.904, "c": 12.834}, "sites": [["Co", "3a", 0, 0, 0], ["Si", "3b", 0, 0, 0.5], ["F", "18f", 0.0376, 0.4009, 0.2427]], "relaxed_in": "r²SCAN+U (U = 2.3 eV on Co)", "starting_structure": "a calculated one from the Alexandria database"}, "ground_state": {"method": "r²SCAN+U", "program": "our DFT code", "energy_above_hull_meV_per_atom": 0, "magnetic_order": "antiferromagnetic", "kind_of_order_is_decided_in_this_method": false}, "notes_on_the_results": {"notes": ["The remaining notes are on the crystal's structure and ground state.", "The magnetic order is undecided, since the lowest states are too close to rank with confidence.", "The electrons with a U may settle in several states, and this is the lowest that a search found in this cell."]}, "run_times": {"this_property": ["Our DFT code, r²SCAN+U single point with density of states (16 atoms, 6×6×6 k-mesh, 13×13×13 k-mesh for the density of states, spin-polarised): 38 s on 16 vCPUs (AMD EPYC)."]}}